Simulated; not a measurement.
{"formula": "KVO2(SeO4)·3H2O", "space_group": "P2_1", "property": "Seebeck coefficient against doping and temperature", "of": {"carriers": "electrons"}, "method": {"name": "Boltzmann equation at a constant relaxation time, on HSE06's bands with spin–orbit coupling, as our own script fitted them to its levels and r²SCAN's", "program": "The DFT code and BoltzTraP2 26.3.1", "known_error": "In our only tests with gaps over 1 eV in r²SCAN, on three oxides and TiCoSb, whose gaps reach 2.2 eV, it fell short of all 14 measured coefficients, typically by a third. Our checks add no k-points between the lines that a note describes, so a value can occasionally be off by several times what they show, above all where many bands cross near an edge, as in a supercell."}, "notes": ["Each mass is that of one parabolic band with as many electrons and the same conductivity or Seebeck coefficient.", "While one sign of carrier conducts, the coefficient depends on how the relaxation time changes with energy, and not on its length. The second set of values has scattering in proportion to the density of states, which in doped crystals missed measurements by more, nearly always falling short, and sometimes had the wrong sign.", "Doping only moves the Fermi level in the static crystal's bands, which is crude at 10²¹ per cm³. Phonon drag and polarons are left out, and whether the crystal can be so doped or so heated isn't calculated.", "The remaining notes are on the crystal's structure and ground state.", "In a chromate or an alkali metal's vanadate, the gap in r²SCAN can be too wide, as four were by 15 to 23% in our tests."], "caution": "Some of these results are doubtful; see the notes after them.", "values": {"net_doping_per_cm3": [1e+18, 1e+19, 1e+20, 1e+21], "seebeck_coefficient_microvolt_per_K": {"300 K": [-723, -524, -328, -142], "600 K": [-779, -580, -382, -182], "900 K": [-796, -598, -399, -196]}, "seebeck_coefficient_with_scattering_by_density_of_states_microvolt_per_K": {"300 K": [-687, -489, -296, -147], "600 K": [-789, -591, -393, -202], "900 K": [-813, -614, -416, -214]}, "seebeck_coefficient_by_axis_microvolt_per_K": {"best conducting": {"300 K": [-731, -533, -336, -148], "600 K": [-784, -586, -387, -185], "900 K": [-800, -601, -402, -199]}, "second": {"300 K": [-667, -469, -271, null], "600 K": [-716, -517, -318, null], "900 K": [-741, -543, -344, -142]}, "third": {"300 K": [-648, -449, -250, -43], "600 K": [-690, -492, -292, null], "900 K": [null, null, null, null]}}, "conductivity_over_relaxation_time_1e18_per_ohm_m_s": {"300 K": [0.0082, 0.082, 0.81, 7.8], "600 K": [0.0075, 0.075, 0.75, 7.3], "900 K": [0.007, 0.07, 0.7, 6.8]}, "conductivity_over_relaxation_time_by_axis_1e18_per_ohm_m_s": {"best conducting": {"300 K": [0.022, 0.22, 2.2, 22], "600 K": [0.021, 0.21, 2.1, 21], "900 K": [0.02, 0.2, 2.0, 20]}, "second": {"300 K": [0.0017, 0.017, 0.17, null], "600 K": [0.00098, 0.0097, 0.095, null], "900 K": [0.00068, 0.0068, 0.067, 0.55]}, "third": {"300 K": [0.0011, 0.011, 0.11, 0.59], "600 K": [0.00053, 0.0053, 0.051, null], "900 K": [null, null, null, null]}}, "fermi_level_above_the_conduction_band_bottom_eV": {"300 K": [-0.15, -0.09, -0.03, 0.05], "600 K": [-0.36, -0.24, -0.12, 0.02], "900 K": [-0.57, -0.39, -0.21, -0.01]}, "conductivity_mass_in_electron_masses": {"300 K": [3.5, 3.5, 3.5, 3.6], "600 K": [3.7, 3.7, 3.8, 3.9], "900 K": [4.0, 4.0, 4.0, 4.2]}, "seebeck_mass_in_electron_masses": {"300 K": [5.9, 5.9, 5.9, 5.6], "600 K": [4.6, 4.6, 4.5, 4.1], "900 K": [3.5, 3.5, 3.4, 3.1]}, "highest_power_factor_over_relaxation_time_1e10_W_per_m_K2_s": {"300 K": 16, "600 K": 24, "900 K": 26}, "doping_at_that_power_factor_per_cm3": {"300 K": 8e+20, "600 K": 1e+21, "900 K": 1e+21}, "seebeck_coefficient_at_that_power_factor_microvolt_per_K": {"300 K": -163, "600 K": -185, "900 K": -196}, "gap_of_these_bands_eV": 4.6}, "structure": {"cell": {"a": 6.36, "b": 9.784, "c": 6.654, "beta": 107.19}, "sites": [["K", "2a", 0.185, 0.0035, 0.1781], ["V", "2a", 0.1196, 0.3487, 0.3868], ["H", "2a", 0.0355, 0.1164, 0.6537], ["H", "2a", 0.1809, 0.6194, 0.2698], ["H", "2a", 0.2673, 0.5573, 0.6938], ["H", "2a", 0.3098, 0.4246, 0.8178], ["H", "2a", 0.3914, 0.6843, 0.0844], ["H", "2a", 0.4785, 0.206, 0.6853], ["Se", "2a", 0.42, 0.8535, 0.7329], ["O", "2a", 0.0451, 0.2967, 0.1462], ["O", "2a", 0.0574, 0.5613, 0.2831], ["O", "2a", 0.1687, 0.8765, 0.5642], ["O", "2a", 0.1893, 0.208, 0.5261], ["O", "2a", 0.2038, 0.4664, 0.6964], ["O", "2a", 0.374, 0.7159, 0.2167], ["O", "2a", 0.4255, 0.4084, 0.415], ["O", "2a", 0.4595, 0.692, 0.7906], ["O", "2a", 0.4589, 0.9501, 0.938]], "relaxed_in": "r²SCAN", "starting_structure": "a calculated one from the Materials Project"}, "ground_state": {"method": "r²SCAN", "program": "dft", "energy_above_hull_meV_per_atom": 3, "magnetic_order": "none"}, "notes_on_the_results": {"notes": ["The bands are r²SCAN's, corrected by a fit to HSE06's own levels at 37 k-points. Near the edges the fit misses a point that is left out of it by about 2 meV, on average.", "The bands have a gap of 4.60 eV, against a gap of 3.25 eV in r²SCAN with spin–orbit coupling.", "Within 0.3 eV of their bottom, the conduction bands have minima at the zone-boundary point k = (0.5, 0, 0) (one valley) and at the zone-boundary point k = (0.5, 0.5, 0) (one valley, 0.04 eV higher). Here k is in the reciprocal axes of the conventional cell. Valleys with a barrier of under 15 meV between them count as one. Where two bands cross, the interpolation can make the crossing look like a valley.", "The sums count the calculated bands' states within 1.2 eV of the band edges, with BoltzTraP2's limit on the Fermi function's argument (fd._FD_XMAX) set to 60. For the second set, our script finds the mean squared velocity at each energy in bins of 0.005 meV, on up to eight randomly shifted k-meshes.", "BoltzTraP2 interpolated the bands from 294 k-points that symmetry leaves distinct, and misses further points near the edges by about 1 meV. The crystal's lattice planes lie up to 9.8 Å apart, so each k-point near a band edge was put on a line of 12 across the zone, at right angles to those planes. As a check, the sums were repeated with lines of half as many, and with a Fourier series that is smoother from one line to the next, each time with other random shifts. That changes the given tables of Seebeck coefficients and conductivities by 5% or less, with a coefficient's size taken as at least 86 μV/K and at most 500. Any that it changes by over 5%, or doesn't give, is null, as is an axis's coefficient wherever its conductivity is. So is any mass or power factor that rests on one, or itself changes by over 10%, or whose best doping isn't settled. The values along an axis are null wherever it conducts under 2% as well as the best, since the fit's errors of a few meV can exceed the bands' own dispersion along it.", "The values without an axis are for grains of all orientations side by side. In so low a symmetry the axes are the conductivity's principal ones, which are found anew at each doping and temperature. It can conduct under 5% as well along the second and along the third as it does at best, so the coefficient there is of little use.", "The highest power factor is sought among the dopings of 10¹⁷ to 10²¹ per cm³ that give the coefficient the carriers' own sign, and leave the Fermi level within 0.5 eV of the gap. At 900 K it is still rising at one of those limits."]}, "run_times": {"this_property": ["r²SCAN+SOC single point with band energies, 5 runs (36 atoms, 24 k-points): from 21 s (bands at 17 k-points) to 2.0 min (bands at 36 k-points) on 16 vCPUs, summing to 4.5 min.", "Gaussian-process model of a hybrid's correction to the bands, 3 runs: 1 to 3 s each on 4 vCPUs (AMD EPYC), summing to 6 s.", "HSE06+SOC single point with band energies, 4 runs (36 atoms, 12 k-points, light settings): from 3.0 min (bands at 6 k-points) to 6.0 min (bands at 9 k-points) on 32 vCPUs (Intel Xeon), summing to 17 min.", "r²SCAN+SOC single point with band energies, 3 runs (36 atoms, 24 k-points): from 64 s to 3.6 min (both of those: bands at 58 k-points) on 16 vCPUs (Intel Xeon), summing to 7.2 min.", "BoltzTraP2, band interpolation and Boltzmann transport, 3 runs (36 atoms, 44 bands): from 30 s (294 irreducible k-points) to 45 s (152 irreducible k-points) on 4 vCPUs (AMD EPYC), summing to 1.8 min.", "BoltzTraP2, band interpolation and search for valleys (36 atoms, 44 bands, 127 irreducible k-points): 4 s on 4 vCPUs (AMD EPYC).", "Together these used 12 vCPU-hours."]}}